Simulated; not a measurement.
{"formula": "BaSr3Mo4O12", "space_group": "P4/nmm", "property": "magnetic ground state among collinear orders", "method": {"name": "r²SCAN+U (U = 2.7 eV on Mo)", "program": "dft", "known_error": "On oxides and halides with a U in our tests, it told rightly whether a magnet has a net moment or is an antiferromagnet in 158 of 184, missed measured ordered moments by 0.3 μB on average, and gave an order to 10 of 11 that really have none. Its competing phases and elements may have used any of our builds. Put on one zero, their energies agreed within 0.13 meV per atom in nine of ten, but about one magnetic run in fifty ended in another state."}, "notes": ["The moments are spins alone, and a site's is that within a sphere whose radius is about 0.4 of its atom's shortest bond. That holds only a third to three quarters of a 4d or 5d ion's spin.", "A label such as Mo4 counts that element's sites, in the structure's order.", "The gap in r²SCAN+U may be too narrow, but a U on Mo or W can also open a gap in a crystal that is really a metal.", "With a U, an order of the d orbitals can distort a crystal far more than it really does."], "caution": "Some of these results are doubtful; see the notes after them.", "values": {"magnetic_order": "ferrimagnetic", "kind_of_order_is_decided_in_this_method": true, "net_moment_μB_per_formula_unit": 0.0, "site_moments_μB": {"Mo4": 0.51, "Mo1": -1.47, "Mo3": 1.42, "Mo2": -0.47, "O4": -0.04, "O2": 0.04, "O3": -0.06, "O1": 0.05}, "list_of_orders_from_another_structure_or_filling": [{"order": "spins opposed in none of the Mo–Mo pairs at 3.92 Å, none at 3.96 Å, all at 4.07 Å and none at 4.09 Å", "energy_meV_per_magnetic_atom": -113}, {"order": "spins opposed in none of the Mo–Mo pairs at 3.92 Å, none at 3.96 Å, half at 4.07 Å and none at 4.09 Å", "energy_meV_per_magnetic_atom": -110}, {"order": "spins opposed in none of the Mo–Mo pairs at 3.92 Å, none at 3.96 Å, half at 4.07 Å and all at 4.09 Å", "energy_meV_per_magnetic_atom": -104}, {"order": "spins opposed in none of the Mo–Mo pairs at 3.92 Å, all at 3.96 Å, half at 4.07 Å and all at 4.09 Å", "energy_meV_per_magnetic_atom": -88}, {"order": "the ground state's order (spins opposed in all of the Mo–Mo pairs at 3.92 Å, none at 3.96 Å, all at 4.07 Å and all at 4.09 Å)", "energy_meV_per_magnetic_atom": -68}, {"order": "parallel spins", "energy_meV_per_magnetic_atom": 0}, {"order": "spins opposed in all of the Mo–Mo pairs at 3.92 Å, all at 3.96 Å, all at 4.07 Å and all at 4.09 Å", "energy_meV_per_magnetic_atom": 20}]}, "structure": {"origin_choice": 2, "cell": {"a": 5.766, "c": 15.84}, "sites": [["Ba", "2a", 0.75, 0.25, 0], ["Sr", "2b", 0.75, 0.25, 0.5], ["Sr", "4f", 0.75, 0.25, 0.2512], ["Mo", "2c", 0.25, 0.25, 0.1279], ["Mo", "2c", 0.25, 0.25, 0.3755], ["Mo", "2c", 0.25, 0.25, 0.6251], ["Mo", "2c", 0.25, 0.25, 0.8714], ["O", "2c", 0.25, 0.25, 0.2561], ["O", "2c", 0.25, 0.25, 0.4953], ["O", "2c", 0.25, 0.25, 0.7523], ["O", "2c", 0.25, 0.25, 0.9936], ["O", "8j", 0.0046, 0.0046, 0.376], ["O", "8j", 0.0048, 0.0048, 0.8695]], "relaxed_in": "r²SCAN+U (U = 2.7 eV on Mo)", "starting_structure": "a guess, made by putting other elements into another crystal's structure, and relaxing or resizing it with learned potentials"}, "ground_state": {"method": "r²SCAN+U", "program": "dft", "energy_above_hull_meV_per_atom": 21}, "notes_on_the_results": {"notes": ["By their coarse meshes of k-points, the list's energies can be several meV off.", "The runs in the list of orders had another structure, spin state or filling of the orbitals than the ground state, so their energies don't measure the coupling of its spins.", "The crystal's relaxation began in space group P4/mmm with 20 atoms in the primitive cell, and didn't keep that symmetry.", "Spins are parallel out to 3.90 Å, and opposed in all of the Mo1–Mo4 pairs at 4.07 Å and in all of the Mo1–Mo3 pairs at 5.65 Å. That leaves out the Mo atoms with smaller moments. The pairs that O bridges at over 140° are Mo–O–Mo at 3.90 Å (180°) and 3.92 Å (180°), all parallel; and Mo–O–Mo at 3.95 Å (180°) and 4.08 Å (178 to 180°), all opposed.", "This is the lowest state found from 27 collinear starts. The list's distances and energies, per magnetic atom, are from rougher runs with fewer k-points, on the structure to which parallel spins first relaxed. With the two compared states relaxed and with the full k-points, this state lies 164 meV per magnetic atom below parallel spins. The order that is lowest in the list ends 50 meV per magnetic atom above this one. It seems to lack the change of structure that this one has. So that difference may be no coupling of the spins, and the pattern of the opposed spins is in doubt. The list leaves out further states, from −82 up. The atoms that count as magnetic here are 3/4 of the Mo.", "This order ends lower than in the list, after a relaxation that shifts atoms by up to 0.12 Å.", "Parallel spins gain 38 meV per magnetic atom by a distortion that changes the crystal's symmetry, to which an opposed order led, and the comparison allows for that.", "The electrons with a U may settle in several states, and this is the lowest that a search found in this cell. The orbitals with a U have less symmetry than the starting structure, and the atoms were free to follow."]}}